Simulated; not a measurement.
{"formula": "La2Fe14C", "space_group": "P4_2/mnm", "property": "Bader charges", "method": {"name": "r²SCAN, with Bader's analysis of the density", "program": "our DFT code", "known_error": "In our tests on over 100 crystals, our DFT code's and VASP's mean charges of an element differed by 0.01 e in the median, and by about 0.3 e at most, in perchlorates, where our DFT code's match a calculation with all the electrons."}, "notes": ["Sites are numbered by element in the order of the structure's list, and are given only where an element's atoms differ by 0.05 e or more.", "A Bader charge is not an oxidation state: in a salt it's usually smaller, and in an alloy it also counts how the atoms share the space.", "Our own script averages the atoms' charges, and gives any maximum of the density on a bond between two like atoms of a non-metal or metalloid to those atoms.", "Electrons between the atoms, as in an electride, count as an atom's unless the density has a maximum there.", "The remaining notes are on the crystal's structure and ground state.", "r²SCAN puts the magnetic metals Cr, Fe and Co too low in energy beside many of their compounds, so one that has been made can seem unstable, most of all where that element is among its competing phases.", "r²SCAN can give a metal moments that are too large, or that the real one lacks, and can choose the wrong order."], "structure": {"cell": {"a": 8.817, "c": 12.186}, "sites": [["La", "4f", 0.1411, 0.1411, 0], ["La", "4g", 0.2609, 0.7391, 0], ["Fe", "4c", 0, 0.5, 0], ["Fe", "4e", 0, 0, 0.3913], ["Fe", "8j", 0.1838, 0.1838, 0.2548], ["Fe", "8j", 0.4014, 0.4014, 0.2889], ["Fe", "16k", 0.0347, 0.6385, 0.1783], ["Fe", "16k", 0.0663, 0.7267, 0.3753], ["C", "4f", 0.3766, 0.3766, 0]], "relaxed_in": "r²SCAN", "starting_structure": "a calculated one from the Materials Project"}, "values": {"mean_charges_e": {"La": 1.28, "Fe": -0.08, "C": -1.41}, "charges_of_unlike_sites_e": {"La1": 1.31, "La2": 1.26, "Fe1": -0.29, "Fe2": 0.24, "Fe3": 0.08, "Fe4": -0.32, "Fe5": -0.21, "Fe6": 0.05}, "mean_basin_volumes_Å3": {"La": 21.0, "Fe": 13.2, "C": 10.8}}, "ground_state": {"method": "r²SCAN", "program": "our DFT code", "energy_above_hull_meV_per_atom": 74, "magnetic_order": "ferromagnetic"}, "run_times": {"this_property": ["Our DFT code, r²SCAN single point with Bader charges (68 atoms, 100 k-points, spin-polarised): 18 min on 16 vCPUs (Intel Xeon)."]}}